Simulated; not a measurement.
{"formula": "NaNi2H3S2O10", "space_group": "C2/m", "property": "refractive index and optical absorption", "method": {"name": "r²SCAN+U by independent particles, moved to HSE06's gap, without excitons, local fields, phonons or spin–orbit coupling", "program": "dft", "known_error": "We have no test on magnets, and in our tests on 54 other crystals with direct gaps over 1.2 eV, it missed the refractive index measured below the gap by 3% on average."}, "notes": ["In a magnet one shift for all transitions is crude, and those within an ion's own shell, which colour many such crystals, are missing.", "The onsets share the error of HSE06's gap. In our tests on 44 magnetic insulators of 3d metals, HSE06 missed the measured gap, mostly an edge of absorption, by 0.7 eV on average, and was usually too wide.", "Coordinates of k are in the reciprocal axes of the conventional cell.", "The remaining notes are on the crystal's structure and ground state.", "In our tests on oxides of divalent Mn or Ni, the gap in r²SCAN with a U was mostly too narrow, by up to 1.8 eV.", "r²SCAN+U can choose the wrong magnetic order, or give one to a crystal that really has none."], "caution": "The crystal's structure or ground state is in some doubt; see the notes after the results.", "values": {"refractive_index_at_long_wavelengths": 1.66, "electronic_permittivity": 2.77, "refractive_index_at_589_nm": 1.68, "refractive_index_at_589_nm_by_polarisation": {"at 28° from c": 1.66, "along b": 1.67, "at 53° from a": 1.7}, "birefringence_at_long_wavelengths": 0.038, "birefringence_at_589_nm": 0.04, "abbe_number": 64, "onset_of_direct_absorption_at_1_per_μm_eV": 5.72, "onset_above_band_gap_eV": 0.62, "onset_of_direct_absorption_at_10_per_μm_eV": 6.22, "direct_absorption_at_589_nm_per_μm": 0, "efficiency_of_an_ideal_solar_cell_0.5_μm_thick_by_direct_absorption_percent": 0.0}, "structure": {"cell": {"a": 8.59, "b": 6.171, "c": 7.33, "beta": 114.88}, "sites": [["Na", "2a", 0, 0, 0], ["Ni", "4f", 0.25, 0.25, 0.5], ["H", "2c", 0, 0, 0.5], ["H", "4i", 0.1904, 0, 0.7316], ["S", "4i", 0.4085, 0, 0.2078], ["O", "4i", 0.1528, 0, 0.5863], ["O", "4i", 0.2798, 0, 1.0011], ["O", "4i", 0.3138, 0, 0.3428], ["O", "8j", 0.0165, 0.3024, 0.2516]], "relaxed_in": "r²SCAN+U (U = 2.4 eV on Ni)", "starting_structure": "a calculated one from the Materials Project"}, "ground_state": {"method": "r²SCAN+U", "program": "dft", "energy_above_hull_meV_per_atom": 0, "magnetic_order": "ferromagnetic", "kind_of_order_is_decided_in_this_method": false}, "notes_on_the_results": {"notes": ["Every transition is moved up by 1.21 eV, which makes the least direct gap 5.59 eV, as in HSE06. The band gap in HSE06 is 5.10 eV, and without a phonon or the flip of a spin nothing is absorbed between the two.", "The transition across r²SCAN+U's least direct gap, at the zone-boundary point k = (1, 0, −0.5), is forbidden or nearly so: its Kane energy 2|p|²/m is under 0.01 eV. No transition at that point up to 3.0 eV higher has a mean Kane energy of 1 eV.", "Some polarisation reaches 1 per μm at 5.70 eV, and at 5.97 eV all of them do, a spread of 0.27 eV. The first polarisation lies at 10° from a and the last nearly perpendicular to the ab plane, 89° apart.", "Up to 13 eV, the mean ε₂, smoothed by 0.1 eV, has peaks of 1.1 at 6.4 eV, 0.88 at 8.8 eV and 3.5 at 11.3 eV.", "The remaining notes are on the crystal's structure and ground state.", "The magnetic order is undecided, since the lowest states are too close to rank with confidence.", "The gap depends on the order: in r²SCAN+U and on the same k-points, another state, with opposed spins and no net moment, has a gap that is 0.17 eV wider."]}, "run_times": {"this_property": ["HSE06 single point with band energies (18 atoms, 45 k-points, bands at 6 k-points, spin-polarised): 28 s on 16 vCPUs (AMD EPYC).", "r²SCAN+U single point with independent-particle optics (18 atoms, 240 k-points, 120-point k-mesh for the optics, 116 bands, k·p interpolation between the k-points, spin-polarised): 48 s on 16 vCPUs (Intel Xeon).", "r²SCAN+U single point with independent-particle optics (18 atoms, 240 k-points, 1 k-point for the optics, 38 empty bands, spin-polarised): 55 s on 16 vCPUs (Intel Xeon).", "Together these used 35 vCPU-minutes."]}}